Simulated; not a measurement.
{"formula": "Y3Pt2AuZn3", "space_group": "P-62m", "property": "Mössbauer parameters", "of": {"nucleus": "197Au"}, "method": {"name": "r²SCAN", "program": "dft", "known_error": "Those of linear gold(I) were 11 to 38% too small, and those of square-planar gold(III) up to 1.9 mm/s off, most of all where the measured one is near zero."}, "notes": ["Spin–orbit coupling is left out, which can move the gradients at and beside Pt and Au. In our tests it moved some heavy elements' by next to nothing, and Bi's in Bi₂Se₃ by over half.", "The line was fitted to shifts from −1.47 to +2.45 mm/s, so one outside that range may be further off."], "values": {"sites": {"Au": {"isomer_shift_mm_per_s": null, "quadrupole_splitting_mm_per_s": 0.63, "Vzz_1e21_V_per_m2": 5.93, "asymmetry": 0, "Vzz_axis": "along c"}}}, "structure": {"cell": {"a": 7.308, "c": 3.849}, "sites": [["Y", "3f", 0.4095, 0, 0], ["Pt", "2d", "1/3", "2/3", 0.5], ["Au", "1a", 0, 0, 0], ["Zn", "3g", 0.7432, 0, 0.5]], "relaxed_in": "r²SCAN", "starting_structure": "a calculated one from the Open Quantum Materials Database"}, "ground_state": {"method": "r²SCAN", "program": "dft", "energy_above_hull_meV_per_atom": 7, "magnetic_order": "none"}, "notes_on_the_results": {"notes": ["The parameters are for atoms at rest. Velocities are for the γ ray of 77.3 keV. The splitting has the sign of eQVzz, for the ground level's tabulated quadrupole moment Q of +547 mb (Stone, IAEA, INDC(NDS)-0833, 2021).", "At Au the isomer shift comes out as +5.46 mm/s.", "By Löwdin's projections in the DFT code, Au's d orbitals hold 9.68 electrons, and dxy + dx²−y² − (dxz + dyz)/2 − dz² is −0.03, with z along the axis of Vzz. These counts move charge from anions to cations, so they compare only between sites with like neighbours, and to about 0.03 electron. A positive imbalance makes Vzz more positive, but uneven p orbitals, which aren't counted, often outweigh it.", "The isomer shift is against a source in Pt, from the density at the nucleus by a straight line that is fitted to the measured shifts of 12 sites. It misses those by nearly a fifth of their range, so the shift isn't given as a value."]}, "run_times": {"this_property": ["r²SCAN single point with electric field gradients (9 atoms, 2,541 k-points): 2.4 min on 4 vCPUs (Intel Xeon).", "r²SCAN single point with electric field gradients on a coarser k-mesh as a check (9 atoms, 1,377 k-points): 90 s on 4 vCPUs (Intel Xeon).", "r²SCAN single point (9 atoms, 637 k-points): 32 s on 4 vCPUs (AMD EPYC).", "Together these used 18 vCPU-minutes."]}}